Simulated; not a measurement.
{"formula": "Ba2MnPt4Sn3", "space_group": "P-4m2", "property": "altermagnetism and spin splitting", "method": {"name": "r²SCAN", "program": "dft", "known_error": "Its classing of a given order agreed with a second analysis for all 137 antiferromagnets in our tests, so it is as sure as the calculated order and structure."}, "notes": ["In the calculated order, spins are opposed in all of the Mn–Mn pairs at 4.71 Å and in none at 6.66 Å. The real crystal's pattern can be another.", "The values leave out spin–orbit coupling.", "The remaining notes are on the crystal's structure and ground state.", "r²SCAN can give a metal moments that are too large, or that the real one lacks, and can choose the wrong order."], "values": {"is_altermagnet": false, "largest_spin_moment_within_a_sphere_μB": 4.22}, "structure": {"cell": {"a": 4.712, "c": 10.693}, "sites": [["Ba", "2g", 0, 0.5, 0.2519], ["Mn", "1a", 0, 0, 0], ["Pt", "1c", 0.5, 0.5, 0.5], ["Pt", "1d", 0, 0, 0.5], ["Pt", "2g", 0, 0.5, 0.8777], ["Sn", "1b", 0.5, 0.5, 0], ["Sn", "2g", 0, 0.5, 0.6229]], "relaxed_in": "r²SCAN", "starting_structure": "a calculated one from the Alexandria database"}, "ground_state": {"method": "r²SCAN", "program": "dft", "energy_above_hull_meV_per_atom": 73, "magnetic_order": "antiferromagnetic"}, "notes_on_the_results": {"notes": ["It isn't an altermagnet, since a translation takes one spin's atoms to the other's, which makes the two spins' bands the same at every k-point. None of the orders that were searched is one."]}}